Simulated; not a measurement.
{"formula": "WMoSe2S2", "space_group": "P-6m2", "property": "point defect", "of": {"defect": "F on S's site"}, "method": {"name": "r²SCAN+rVV10 supercell at one k-point, searched from several starting structures in PBEsol, corrected for its size, and set against HSE06's band edges", "program": "VASP 6.6.1, with our DFT code for the band edges and the permittivity, and pydefect 0.10.1 for the correction"}, "notes": ["Charges from +1 to −1 were calculated, in a supercell of 54 atoms whose images lie 9.7 Å apart. There, at one mean-value k-point, away from Γ, VASP relaxed nine defect structures with PBEsol, and then, with r²SCAN+rVV10, the best at each charge that the defect held. A relaxation stops, often at its first step in the second functional, once it is predicted to gain under 4 meV more in the first or 8 meV in the second, and that gain is counted. One that runs out of steps may have up to 50 meV left. The size correction (after Kumagai and Oba) uses a static permittivity of 6.1 to 14.9 by axis.", "F₂ is taken as no richer than at 1000 K and 1 bar, and all else is at 0 K.", "Only the nearest neighbours are listed, so longer bonds may be left out."], "caution": "Some of these results are doubtful; see the notes after them.", "values": {"host_band_gap_eV": 1.25, "stable_charges": [1, 0], "transition_levels": [{"charges": "+1/0", "above_valence_band_eV": 0.46, "below_conduction_band_eV": 0.8}], "formation_energy_with_fermi_level_at_valence_band_top_eV": {"+1": 1.43, "0": 1.89, "-1": 3.18}, "formation_energy_with_fermi_level_in_mid_gap_eV": 1.89, "growth_for_these_energies": {"favours_the_defect": "most", "chemical_potentials_from_elements_at_0_K_eV": {"F": -3.39, "S": -1.38}, "in_equilibrium_with": ["the phases into which the crystal would decompose, in its place", "elemental W", "solid WS₂ from the Materials Project", "solid WF₆ from the Materials Project"]}, "unpaired_electrons": {"+1": 0, "0": 1}, "capture_of_a_carrier": {"charge_before": 1, "captures": "electron", "zero_phonon_line_eV": 0.8, "relaxation_energy_eV": 0.43, "mean_phonon_energy_meV": 18, "huang_rhys_factor": 23.8, "classical_barrier_to_nonradiative_capture_eV": 0.08, "emission_peak_if_radiative_eV": 0.37, "emission_width_at_300_K_eV": 0.36}}, "structure": {"cell": {"a": 3.232, "c": 12.814}, "sites": [["W", "1a", 0, 0, 0], ["Mo", "1d", "1/3", "2/3", 0.5], ["Se", "2g", 0, 0, 0.3687], ["S", "2h", "1/3", "2/3", 0.1204]], "relaxed_in": "r²SCAN+rVV10", "starting_structure": "a calculated one from the Alexandria database"}, "ground_state": {"method": "r²SCAN+rVV10", "program": "our DFT code", "energy_above_hull_meV_per_atom": 13, "magnetic_order": "none"}, "notes_on_the_results": {"notes": ["Aligned by the mean electrostatic potential, HSE06's valence-band top lies 0.23 eV below r²SCAN+rVV10's, and its conduction-band bottom 0.10 eV above r²SCAN+rVV10's, whose gap is 0.93 eV with the supercell's settings. These values leave out spin–orbit coupling, which narrows the ground state's gap by 0.04 eV. Unless it is said below, a deep level stays put while those edges move, so its depth changes by that edge's shift.", "No negative state was found to be stable in the gap (though the crossing (0/−1) lies only 0.04 eV inside the conduction band).", "At a charge of +1, it has 3 W at 2.23 to 2.26 Å, where S had 3 W at 2.42 Å, and lies 0.3 Å off the site. At a charge of 0, with one unpaired electron and 75% of the atoms' spin on one W, it has 2 W at 2.16 Å, where S had 3 W at 2.42 Å (of which 1 W is now 2.82 Å away), and lies 0.4 Å off the site.", "These energies put the crystal 13 meV per atom above its competing phases of other formulas, which is within the functional's error, so it is taken as level with them, which narrows the chemical potentials' range or fixes them.", "At a charge of +1 the defect can capture an electron from the conduction-band bottom, which frees 0.80 eV. The atoms then move, by 3.3 amu^½ Å in mass-weighted distance, and give 0.43 eV to phonons, so the emission peaks at 0.37 eV. By the forces that set off that motion, the phonons' mean energy is 18 meV, and so the Huang–Rhys factor is 24. That makes the band 0.21 eV wide at half its height in the cold, and 0.36 eV at 300 K. The two states' parabolas cross 0.08 eV up, which is the classical barrier to capture without light. Any error in HSE06's gap passes into these energies. Stiff modes rule the phonons' mean energy, so the Huang–Rhys factor is a lower bound. In our tests in GaN, this method's emission peaks were 0.15 to 0.9 eV too low.", "Not every starting structure settled in the search for a distortion that traps an electron at a charge of +1, so a lower state at a charge of 0 may have been missed.", "The remaining notes are on the crystal's structure and ground state.", "At its size, the gap in r²SCAN+rVV10 is typically 20 to 40% too narrow, by our tests, and can be under half the real one."], "on_the_method": {"known_error": "Twenty donors' levels were 0.15 eV from measured ones on average, but the seven deeper than 0.1 eV were 0.4 off and the worst 1.4; formation energies were 0.5 eV off for Schottky and Frenkel pairs, nearly all in halides, and a like calculation of neutral oxygen vacancies was 0.8 eV off."}}, "run_times": {"this_property": ["Our DFT code, r²SCAN single point, 2 runs (6 atoms): 3 s (98 k-points) and 6 s (432 k-points) on 4 vCPUs (AMD EPYC).", "Our DFT code, r²SCAN single point with band energies, 3 runs (6 atoms): from 6 s (300 k-points, bands at 12 k-points) to 20 s (300 k-points, bands at 124 k-points) on 4 vCPUs, summing to 35 s.", "Our DFT code, HSE06 single point with band energies (6 atoms, 243 k-points, bands at 2 k-points): 54 s on 16 vCPUs (Intel Xeon).", "Our DFT code, HSE06 single point (6 atoms, 243 k-points): 59 s on 16 vCPUs (AMD EPYC).", "Our DFT code, r²SCAN DFPT Γ-point phonons, permittivity and Born charges with their ground state (6 atoms, 300 k-points, further k-points of its own for the field's response): 19 s on 16 vCPUs (AMD EPYC).", "pydefect, finite-size charge corrections, 9 runs: 2 to 3 s each on 4 vCPUs, summing to 23 s.", "Its runs, timed or not, include those on the perfect crystal, and any on an element, but not those behind its hull of competing phases."]}}